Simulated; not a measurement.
{"material": "amorphous LuTbO₃ on GaN", "family": "amorphous insulators on GaN and silicon carbide", "design": {"channel": "GaN", "host": "Tb", "guest": "Lu", "share": 0.5, "nitrogen": 0}, "what": "one cell of amorphous LuTbO₃", "formula": "Lu20Tb20O60", "method": "Quenched from the melt with the learned potential PET-MAD, which also gave the vibrations, and relaxed with its cell in r²SCAN (our DFT code). The gap with vibrations is from one snapshot, so its difference from the gap at rest is noisy. A gap is at Γ. It passes over one filled level for every 20 anions, and up to as many empty ones that are spread over fewer than ten atoms. The optical permittivity is from r²SCAN in VASP.", "check_against_measurements": {"summary": "Barriers for holes were compared with 18 photoemission values from three groups, mostly of simple oxides on GaN. A change of insulator within one group's values was 0.63 eV off, against 1.03 eV for predicting no change, but among the metal oxides alone it was hardly better than predicting no change. Barriers for electrons failed the same check (1.6 eV off, no better than no change), and oxynitrides, the interface's own dipole and the other properties are unchecked.", "properties": {"barrier for holes": {"bar": "missed, with an error in a change of 0.63 eV, where 0.5 was allowed and predicting no change gives 1.03", "least_change_taken_as_resolved": "0.65 eV"}}, "failed": {"barrier for electrons": "an error in a change of 1.63 eV, against a bar of 0.50 and 1.60 for predicting no change"}}, "known_limit": "Against 12 measured cases on GaN and SiC, ten of this method's conduction edges were within about 0.8 eV, as often high as low. MgO's was about 3 eV too low, and that of an oxide of Al and Ti 1.5 eV too high. So a change in the barrier for electrons between insulators was no better than predicting none. Where our DFT code holds a lanthanide's 4f shell in the core, it uses pslibrary's PAW files with an added f projector. That projector was set by agreement with VASP, so a repeat in VASP isn't wholly independent.", "caveats": ["The learned potential treated Tb as Y. DFT has Tb with its 4f shell in the core, so the edges leave out any 4f levels.", "By our own rule, a cell is partly crystallised if its cations' strongest Bragg peak is over half a perfect crystal's. Glassy ones have 0.15 to 0.4 of it, and some lie between.", "The hybrid's gaps of these glasses can miss those of real films by about 2 eV either way. Silica's is 9.9 eV against a measured 8.9 (Afanas'ev and Stesmans, 2000), and MgO's barriers on GaN are 2.3 eV for holes and 0.1 for electrons, against a measured 1.2 and 2.8 (Supardan and colleagues, 2019)."], "quench_ps": 14.1, "partly_crystallised": false, "density_g_cm3": 8.684, "optical_permittivity_zz": 3.787, "gap_ev": {"r2scan": 3.513, "hse06": 4.611, "dielectric_dependent_pbe0": 5.469, "dielectric_dependent_pbe0_with_vibrations": 5.131}, "cations": {"Lu": {"anions_around": 6.1, "median_bond_angstrom": 2.232}, "Tb": {"anions_around": 6.35, "median_bond_angstrom": 2.301}}, "largest_force_left_ev_angstrom": 0.036, "structure_from_learned_potential": {"lattice_angstrom": [[11.304, 0.0, 0.0], [0.0, 11.304, 0.0], [0.0, 0.0, 11.304]], "sites_fractional": [["Lu", 0.3945, 0.7913, 0.7003], ["Lu", 0.9966, 0.0494, 0.1395], ["Lu", 0.0182, 0.6112, 0.4694], ["Tb", 0.0819, 0.7681, 0.2069], ["Tb", 0.0176, 0.3395, 0.345], ["O", 0.1751, 0.6979, 0.3895], ["O", 0.5745, 0.9678, 0.7855], ["Lu", 0.5106, 0.873, 0.9475], ["O", 0.9863, 0.6845, 0.0476], ["O", 0.7048, 0.559, 0.6124], ["O", 0.4109, 0.5041, 0.43], ["O", 0.5906, 0.7131, 0.8816], ["O", 0.4558, 0.6097, 0.6535], ["Lu", 0.7608, 0.3007, 0.0745], ["O", 0.0937, 0.01, 0.5745], ["O", 0.9926, 0.7882, 0.5441], ["O", 0.235, 0.7285, 0.6419], ["O", 0.6024, 0.3006, 0.4318], ["Tb", 0.4839, 0.1, 0.6891], ["O", 0.3669, 0.1584, 0.5038], ["Tb", 0.2647, 0.5518, 0.5701], ["O", 0.6017, 0.0557, 0.5388], ["Lu", 0.6704, 0.8682, 0.2112], ["O", 0.3316, 0.1383, 0.8012], ["Tb", 0.0316, 0.4959, 0.0377], ["O", 0.0521, 0.9429, 0.3031], ["Tb", 0.9407, 0.1745, 0.5899], ["Lu", 0.9609, 0.8979, 0.7043], ["O", 0.293, 0.3826, 0.6519], ["O", 0.7089, 0.7998, 0.4119], ["O", 0.3294, 0.8256, 0.8778], ["O", 0.2446, 0.6891, 0.1363], ["O", 0.269, 0.3476, 0.9351], ["Tb", 0.128, 0.751, 0.9057], ["O", 0.6644, 0.2283, 0.2113], ["Tb", 0.7069, 0.1256, 0.377], ["Tb", 0.8104, 0.5683, 0.242], ["Tb", 0.2386, 0.2453, 0.1103], ["O", 0.9827, 0.3945, 0.8813], ["O", 0.5284, 0.2916, 0.7091], ["Lu", 0.899, 0.5075, 0.7381], ["O", 0.4351, 0.5336, 0.1723], ["O", 0.6254, 0.2071, 0.9561], ["O", 0.6736, 0.4615, 0.1239], ["O", 0.8965, 0.4844, 0.4063], ["Lu", 0.2396, 0.0091, 0.9117], ["Lu", 0.8902, 0.8761, 0.3998], ["Tb", 0.4448, 0.3335, 0.5393], ["O", 0.2947, 0.9087, 0.3627], ["O", 0.5161, 0.8208, 0.5494], ["Lu", 0.8152, 0.7249, 0.9215], ["O", 0.9346, 0.7042, 0.3129], ["O", 0.0798, 0.1896, 0.2287], ["Lu", 0.3158, 0.5154, 0.0172], ["O", 0.1056, 0.2203, 0.4773], ["O", 0.0977, 0.926, 0.824], ["O", 0.4818, 0.4909, 0.9186], ["O", 0.4945, 0.7949, 0.1281], ["O", 0.8692, 0.1434, 0.0205], ["Tb", 0.5493, 0.395, 0.2568], ["Tb", 0.2753, 0.5584, 0.2875], ["Tb", 0.7368, 0.0511, 0.8905], ["O", 0.1747, 0.5625, 0.9035], ["O", 0.767, 0.5524, 0.8688], ["O", 0.1868, 0.4377, 0.1494], ["O", 0.7371, 0.7111, 0.1141], ["Lu", 0.4484, 0.9762, 0.448], ["Tb", 0.5742, 0.6156, 0.0608], ["Lu", 0.7564, 0.4008, 0.4977], ["Tb", 0.4563, 0.2983, 0.894], ["O", 0.1474, 0.4729, 0.4089], ["O", 0.8545, 0.2424, 0.4236], ["O", 0.8541, 0.3473, 0.6498], ["O", 0.8869, 0.0928, 0.7677], ["O", 0.9636, 0.7084, 0.8029], ["O", 0.6527, 0.9645, 0.0424], ["O", 0.0904, 0.2329, 0.7282], ["O", 0.79, 0.8718, 0.793], ["O", 0.3158, 0.0988, 0.2196], ["Lu", 0.2189, 0.1402, 0.6315], ["Lu", 0.3288, 0.8925, 0.1688], ["Lu", 0.5947, 0.5556, 0.7755], ["Tb", 0.1819, 0.0846, 0.3599], ["O", 0.0722, 0.5222, 0.6466], ["O", 0.1476, 0.9074, 0.077], ["O", 0.3958, 0.0053, 0.0244], ["O", 0.3378, 0.9604, 0.6201], ["O", 0.8174, 0.9896, 0.2561], ["O", 0.1201, 0.1357, 0.9964], ["Lu", 0.1793, 0.8494, 0.5137], ["Lu", 0.989, 0.2006, 0.8798], ["O", 0.6614, 0.527, 0.3562], ["Lu", 0.1605, 0.4033, 0.7812], ["Tb", 0.6867, 0.8995, 0.6139], ["Tb", 0.5207, 0.1166, 0.1283], ["Tb", 0.5777, 0.6429, 0.4855], ["O", 0.4329, 0.2885, 0.1056], ["O", 0.5549, 0.0046, 0.2899], ["O", 0.8404, 0.9944, 0.5418], ["O", 0.911, 0.4086, 0.1617]]}, "structure_after_r2scan": {"lattice_angstrom": [[11.447, -0.159, -0.057], [-0.159, 11.365, -0.178], [-0.057, -0.178, 11.232]], "sites_fractional": [["Lu", 0.3952, 0.7911, 0.6937], ["Lu", 0.9875, 0.0527, 0.1427], ["Lu", 0.0234, 0.6199, 0.4727], ["Tb", 0.0837, 0.7707, 0.2067], ["Tb", 0.0186, 0.3442, 0.3479], ["O", 0.1692, 0.7073, 0.3806], ["O", 0.5697, 0.9594, 0.7816], ["Lu", 0.5108, 0.8658, 0.9445], ["O", 0.9859, 0.6811, 0.0475], ["O", 0.6931, 0.5514, 0.6098], ["O", 0.4128, 0.4987, 0.4309], ["O", 0.5982, 0.7086, 0.884], ["O", 0.4557, 0.608, 0.655], ["Lu", 0.7576, 0.3007, 0.0743], ["O", 0.1045, 0.0212, 0.5577], ["O", 0.9954, 0.7972, 0.5447], ["O", 0.2376, 0.7235, 0.6299], ["O", 0.6052, 0.2997, 0.4332], ["Tb", 0.4867, 0.1007, 0.6956], ["O", 0.3721, 0.1584, 0.5083], ["Tb", 0.2646, 0.5397, 0.5756], ["O", 0.6025, 0.0566, 0.5412], ["Lu", 0.669, 0.8699, 0.2103], ["O", 0.3329, 0.1405, 0.8058], ["Tb", 0.0322, 0.4959, 0.0444], ["O", 0.0479, 0.9483, 0.2935], ["Tb", 0.9449, 0.1758, 0.5882], ["Lu", 0.9557, 0.8959, 0.7082], ["O", 0.2911, 0.3699, 0.6574], ["O", 0.7123, 0.8061, 0.4079], ["O", 0.3316, 0.8195, 0.8724], ["O", 0.2477, 0.6884, 0.1367], ["O", 0.2636, 0.3492, 0.9407], ["Tb", 0.1259, 0.7484, 0.9029], ["O", 0.6647, 0.2294, 0.2117], ["Tb", 0.7071, 0.1274, 0.3769], ["Tb", 0.8108, 0.5706, 0.2432], ["Tb", 0.237, 0.2465, 0.1128], ["O", 0.9818, 0.391, 0.8848], ["O", 0.5309, 0.3009, 0.7158], ["Lu", 0.9029, 0.5022, 0.7456], ["O", 0.4357, 0.5357, 0.1764], ["O", 0.6202, 0.2019, 0.9527], ["O", 0.6701, 0.459, 0.1214], ["O", 0.8989, 0.4911, 0.4101], ["Lu", 0.2413, 0.0044, 0.9102], ["Lu", 0.8927, 0.8798, 0.3971], ["Tb", 0.4522, 0.3334, 0.5437], ["O", 0.2915, 0.9116, 0.3574], ["O", 0.5127, 0.8186, 0.5375], ["Lu", 0.8084, 0.7224, 0.92], ["O", 0.9371, 0.7068, 0.3153], ["O", 0.0776, 0.1922, 0.2294], ["Lu", 0.3131, 0.5216, 0.0213], ["O", 0.1091, 0.2321, 0.478], ["O", 0.1063, 0.9194, 0.8095], ["O", 0.4741, 0.4948, 0.92], ["O", 0.4952, 0.792, 0.1258], ["O", 0.866, 0.1456, 0.0223], ["Tb", 0.546, 0.3942, 0.2567], ["Tb", 0.2769, 0.5662, 0.2917], ["Tb", 0.7347, 0.0482, 0.8903], ["O", 0.1722, 0.5613, 0.9067], ["O", 0.7649, 0.5471, 0.8675], ["O", 0.1864, 0.4396, 0.1571], ["O", 0.7393, 0.7135, 0.1161], ["Lu", 0.4468, 0.9776, 0.446], ["Tb", 0.5748, 0.6134, 0.0624], ["Lu", 0.759, 0.4033, 0.4963], ["Tb", 0.4503, 0.3004, 0.8992], ["O", 0.1505, 0.4825, 0.4154], ["O", 0.8583, 0.2452, 0.422], ["O", 0.8539, 0.3473, 0.6487], ["O", 0.8912, 0.0871, 0.7695], ["O", 0.9567, 0.7095, 0.8015], ["O", 0.6516, 0.9635, 0.0415], ["O", 0.0892, 0.2307, 0.7316], ["O", 0.7864, 0.8702, 0.7938], ["O", 0.3164, 0.1056, 0.2206], ["Lu", 0.2236, 0.1527, 0.6334], ["Lu", 0.3294, 0.8856, 0.164], ["Lu", 0.5914, 0.5475, 0.7748], ["Tb", 0.1811, 0.0884, 0.3604], ["O", 0.0747, 0.5192, 0.6549], ["O", 0.1555, 0.8972, 0.0662], ["O", 0.3964, 0.9972, 0.0233], ["O", 0.3417, 0.9593, 0.6188], ["O", 0.8178, 0.9929, 0.254], ["O", 0.1191, 0.127, 0.9974], ["Lu", 0.184, 0.8555, 0.5157], ["Lu", 0.9913, 0.1973, 0.8848], ["O", 0.6635, 0.5261, 0.3555], ["Lu", 0.1591, 0.4018, 0.7858], ["Tb", 0.6849, 0.8999, 0.6048], ["Tb", 0.5183, 0.1153, 0.1269], ["Tb", 0.5715, 0.6361, 0.4852], ["O", 0.4335, 0.2873, 0.1051], ["O", 0.5531, 0.0049, 0.2885], ["O", 0.8421, 0.998, 0.5404], ["O", 0.9068, 0.4101, 0.1633]]}, "run_times": ["r²SCAN and HSE06 on the channel's crystal in our DFT code (4 atoms): 11 s on 16 vCPUs (Intel Xeon).", "melt, quench and vibrations of the glass with PET-MAD, 6 runs (100 atoms): 1,041 to 2,554 s each on 4 vCPUs (AMD EPYC).", "r²SCAN relaxation of the glass in our DFT code, 6 runs (100 atoms): 253 to 709 s each on 16 vCPUs (Intel Xeon).", "levels of the glass in our DFT code, once with HSE06 and twice with dielectric-dependent PBE0, 6 runs (100 atoms): 587 to 785 s each on 16 vCPUs (Intel Xeon).", "melt and quench of the insulator on the channel with PET-MAD, 10 runs (282 atoms): 692 to 1,531 s each on 16 vCPUs (AMD EPYC, Intel Xeon).", "r²SCAN relaxation of the stack in our DFT code, 10 runs (372 atoms): 395 to 1,055 s each on 16 vCPUs (Intel Xeon)."]}